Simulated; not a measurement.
{"material": "PbTiO₃/KNbO₃ on SrTiO₃(001)", "family": "junctions of perovskite oxides", "design": {"substrate": "SrTiO3", "face": "001", "first": "PbTiO3", "second": "KNbO3"}, "junction": "PbTiO₃/KNbO₃ on SrTiO₃(001)", "structure": "perovskite", "substrate": "SrTiO₃", "face": "(001)", "method": {"program": "dft", "version": "0.2.0 for most permittivities and relaxations of superlattices", "settings": "PAW at 520 eV. Each layer is relaxed in r²SCAN as a strained bulk crystal. Its band edges are those of a dielectric-dependent hybrid, which is PBE0 with its share of exact exchange set once to the inverse of the layer's electronic permittivity in r²SCAN. r²SCAN adds the shifts from a finer k-mesh and from spin–orbit coupling. The potentials at the atoms of an r²SCAN superlattice line up the two layers, whose middles are held while the interfaces relax, and the barriers are the mean of its two interfaces'."}, "check_against_measurements": {"summary": "The barrier for holes was compared with five measured junctions (Schafranek et al., 2011; Treske et al., 2015; Baniecki et al., 2017; Kim et al., 2019; Hoffmann et al., 2026), which are too few for a verdict. Two of the five are photoemission values that their authors think 0.3 and 0.4 eV too small, and two more junctions were left out since laboratories disagree. Its mean error was 0.58 eV in a value, more than the measured values' mean size of 0.34 eV, and 0.43 eV in a change between two junctions, which beats predicting no change (0.73 eV) only through one of the five. Two barriers calculated as 1.1 eV were measured as 0.16 and 0.30 eV, and one calculated as −0.54 eV as 0.15 eV. HSE06, which hadn't been chosen beforehand, did better on the same five, with 0.37 eV in a value and 0.16 eV in a change. The barrier for electrons did worse than predicting no change, with a mean error of 1.2 eV on six junctions, whose values were derived from valence offsets and gaps, or from tunnelling fits that their authors call underestimates (Kim et al., 2017 and 2019; Cho et al., 2021). Alloys and the gaps are unchecked.", "properties": {"barrier for holes": {"bar": "missed, with too few cases, an error in a change of 0.43 eV, against a bar of 0.35 and 0.73 for predicting no change, and an error in a value of 0.58 eV, against a bar of 0.17", "least_change_taken_as_resolved": "0.75 eV"}}, "failed": {"barrier for electrons": "an error in a change of 0.83 eV, against a bar of 0.13 and 0.27 for predicting no change"}}, "warnings": "An alloy is one small ordered cell, the interfaces are undoped, and the atoms don't vibrate. Whether a layer could be grown, or would relax its strain, separate or take another structure, is untested. Each bulk layer keeps a centre of inversion, so a ferroelectric is calculated unpolarised. The superlattice's free planes can polarise. In five junctions with a titanate, barring their moves in the plane changed the r²SCAN line-up by up to 0.05 eV. Relaxed in the DFT code's r²SCAN, eleven alloys' lattice constants lay from 0.1% below to 0.8% above the interpolated ones, so an alloy's strains can be out by that much. Two B cations in equal amounts are in rock-salt order, whose gap may be far from a random alloy's. The layers share an AO plane at one interface and a BO₂ plane at the other, and the barriers are the mean of the two. Those planes leave no charge even where the cations' valences differ, so any electron gas is left out.", "definitions": "The barrier for electrons is the second layer's conduction edge less the first's, and that for holes is the first's valence edge less the second's. Of the four methods, the last is the result, and the only one that the check against measurements speaks of. The substrate only sets the lattice in the plane. Strain is positive under tension, against a lattice that in an alloy is interpolated linearly between calculated ones.", "barriers_from_the_first_layer_into_the_second_eV": {"r²SCAN": {"electrons": -0.515, "holes": 0.708}, "HSE06": {"electrons": -0.749, "holes": 1.023}, "dielectric-dependent hybrid": {"electrons": -0.535, "holes": 1.122}, "that hybrid with spin–orbit coupling": {"electrons": -0.537, "holes": 1.111}}, "calculated_alignment": "staggered (type II)", "layers": [{"material": "PbTiO₃", "is_an_ordered_model_of_an_alloy": false, "strains_along_the_cell_vectors_in_the_plane_percent": [-0.72, -0.72], "principal_strains_in_the_plane_percent": [-0.72, -0.72], "strain_along_the_growth_percent": 0.75, "mean_bonds_A": {"Ti–O": 1.966}, "mean_B_O_B_angles_degrees": {"in the plane": 171.3, "across the plane": 179.8}, "electronic_permittivity_r2scan": 7.59, "share_of_exact_exchange": 0.132, "orbitals_of_the_edges_r2scan": {"valence": {"O 2p": 0.729, "Pb 6s": 0.269}, "conduction": {"Ti 3d": 0.999}}, "gap_eV": {"r²SCAN": 1.809, "HSE06": 2.621, "dielectric-dependent hybrid": 2.442, "that hybrid with spin–orbit coupling": 2.41}, "structure_before_relaxing_A": {"symbols": ["O", "O", "O", "O", "O", "O", "O", "O", "O", "O", "O", "O", "Ti", "Ti", "Ti", "Ti", "Pb", "Pb", "Pb", "Pb"], "cell": [[5.524, 0.0, 0.0], [0.0, 5.524, 0.0], [0.0, 0.0, 7.903139]], "positions": [[1.2429, 1.5191, -0.197571], [4.0049, 1.2429, 0.197571], [1.5191, 4.2811, -0.197571], [4.2811, 4.0049, 0.197571], [0.276211, 0.0, 1.975785], [2.485789, 2.762, 1.975785], [1.5191, 1.2429, 4.14914], [4.2811, 1.5191, 3.753999], [1.2429, 4.0049, 4.14914], [4.0049, 4.2811, 3.753999], [-0.276211, 0.0, 5.927354], [3.038211, 2.762, 5.927354], [0.0, 0.0, 0.0], [2.762, 2.762, 0.0], [0.0, 0.0, 3.951569], [2.762, 2.762, 3.951569], [2.762, 0.0, 1.975785], [0.0, 2.762, 1.975785], [2.762, 0.0, 5.927354], [0.0, 2.762, 5.927354]]}, "structure_after_relaxing_A": {"symbols": ["O", "O", "O", "O", "O", "O", "O", "O", "O", "O", "O", "O", "Ti", "Ti", "Ti", "Ti", "Pb", "Pb", "Pb", "Pb"], "cell": [[5.524, 0.0, 0.0], [0.0, 5.524, 0.0], [0.0, -0.000672, 7.927784]], "positions": [[1.275947, 1.485381, 7.925175], [4.037947, 1.275946, 0.002609], [1.486053, 4.247381, 7.925175], [4.248053, 4.037946, 0.002609], [0.004009, -0.000168, 1.981946], [2.757991, 2.761832, 1.981946], [1.486053, 1.27561, 3.966501], [4.248053, 1.485717, 3.961283], [1.275947, 4.03761, 3.966501], [4.037947, 4.247717, 3.961283], [5.519991, -0.000504, 5.945838], [2.766009, 2.761496, 5.945838], [-0.0, -0.0, -0.0], [2.762, 2.762, -0.0], [0.0, -0.000336, 3.963892], [2.762, 2.761664, 3.963892], [2.761705, -0.000168, 1.981946], [0.000295, 2.761832, 1.981946], [2.762295, -0.000504, 5.945838], [-0.000295, 2.761496, 5.945838]]}}, {"material": "KNbO₃", "is_an_ordered_model_of_an_alloy": false, "strains_along_the_cell_vectors_in_the_plane_percent": [-2.26, -2.26], "principal_strains_in_the_plane_percent": [-2.26, -2.26], "strain_along_the_growth_percent": 0.91, "mean_bonds_A": {"Nb–O": 1.974}, "mean_B_O_B_angles_degrees": {"in the plane": 179.7, "across the plane": 179.9}, "electronic_permittivity_r2scan": 5.63, "share_of_exact_exchange": 0.178, "orbitals_of_the_edges_r2scan": {"valence": {"O 2p": 0.999}, "conduction": {"Nb 4d": 1.0}}, "gap_eV": {"r²SCAN": 2.002, "HSE06": 2.894, "dielectric-dependent hybrid": 3.028, "that hybrid with spin–orbit coupling": 2.983}, "structure_before_relaxing_A": {"symbols": ["O", "O", "O", "O", "O", "O", "O", "O", "O", "O", "O", "O", "Nb", "Nb", "Nb", "Nb", "K", "K", "K", "K"], "cell": [[5.524, 0.0, 0.0], [0.0, 5.524, 0.0], [0.0, 0.0, 8.102603]], "positions": [[1.2429, 1.5191, -0.202594], [4.0049, 1.2429, 0.202594], [1.5191, 4.2811, -0.202594], [4.2811, 4.0049, 0.202594], [0.276161, 0.0, 2.025651], [2.485839, 2.762, 2.025651], [1.2429, 1.5191, 4.253895], [4.0049, 1.2429, 3.848708], [1.5191, 4.2811, 4.253895], [4.2811, 4.0049, 3.848708], [-0.276161, 0.0, 6.076952], [3.038161, 2.762, 6.076952], [0.0, 0.0, 0.0], [2.762, 2.762, 0.0], [0.0, 0.0, 4.051302], [2.762, 2.762, 4.051302], [2.762, 0.0, 2.025651], [0.0, 2.762, 2.025651], [2.762, 0.0, 6.076952], [0.0, 2.762, 6.076952]]}, "structure_after_relaxing_A": {"symbols": ["O", "O", "O", "O", "O", "O", "O", "O", "O", "O", "O", "O", "Nb", "Nb", "Nb", "Nb", "K", "K", "K", "K"], "cell": [[5.524, 0.0, 0.0], [0.0, 5.524, 0.0], [0.0, 0.0, 8.064634]], "positions": [[1.378053, 1.383935, 8.0637], [4.140053, 1.378065, 0.000934], [1.383947, 4.145935, 8.0637], [4.145947, 4.140065, 0.000934], [0.001094, 0.00026, 2.016159], [2.760906, 2.76226, 2.016159], [1.378053, 1.383935, 4.033251], [4.140053, 1.378065, 4.031383], [1.383947, 4.145935, 4.033251], [4.145947, 4.140065, 4.031383], [5.522906, -0.00026, 6.048476], [2.763094, 2.76174, 6.048476], [0.0, -0.0, 0.0], [2.762, 2.762, 0.0], [0.0, -0.0, 4.032317], [2.762, 2.762, 4.032317], [2.762119, 2.6e-05, 2.016159], [-0.000119, 2.762026, 2.016159], [2.761881, -2.6e-05, 6.048476], [0.000119, 2.761974, 6.048476]]}}], "superlattice": {"thicknesses_A": {"KNbO₃": 22.2, "PbTiO₃": 25.8}, "atoms_held": [1, 3, 6, 8, 11, 14, 17, 20, 23, 26, 29, 31, 34, 36, 39, 42, 45, 48, 51, 53, 56, 59, 63, 66, 70, 73, 76, 79, 82, 85, 89, 92, 95, 98, 102, 105, 108, 111, 115, 118], "structure_before_relaxing_A": {"symbols": ["O", "O", "O", "O", "O", "O", "O", "O", "O", "O", "O", "O", "O", "O", "O", "O", "O", "O", "O", "O", "O", "O", "O", "O", "O", "O", "O", "O", "O", "O", "O", "O", "O", "Nb", "Nb", "Nb", "Nb", "Nb", "Nb", "Nb", "Nb", "Nb", "Nb", "Nb", "K", "K", "K", "K", "K", "K", "K", "K", "K", "K", "K", "O", "O", "O", "O", "O", "O", "O", "O", "O", "O", "O", "O", "O", "O", "O", "O", "O", "O", "O", "O", "O", "O", "O", "O", "O", "O", "O", "O", "O", "O", "O", "O", "O", "O", "O", "O", "O", "O", "O", "Ti", "Ti", "Ti", "Ti", "Ti", "Ti", "Ti", "Ti", "Ti", "Ti", "Ti", "Ti", "Ti", "Pb", "Pb", "Pb", "Pb", "Pb", "Pb", "Pb", "Pb", "Pb", "Pb", "Pb", "Pb", "Pb"], "cell": [[5.524, 0.0, 0.0], [0.0, 5.524, 0.0], [0.0, -0.002184, 47.943042]], "positions": [[1.378053, 1.381751, 47.942107], [1.378053, 1.383935, 8.0637], [1.378053, 1.383935, 16.128334], [4.140053, 1.378065, 8.065568], [4.140053, 1.378065, 16.130202], [1.383947, 4.143751, 47.942107], [1.383947, 4.145935, 8.0637], [1.383947, 4.145935, 16.128334], [4.145947, 4.140065, 8.065568], [4.145947, 4.140065, 16.130202], [0.001094, 0.00026, 2.016159], [0.001094, 0.00026, 10.080793], [0.001094, 0.00026, 18.145427], [2.760906, 2.76226, 2.016159], [2.760906, 2.76226, 10.080793], [2.760906, 2.76226, 18.145427], [1.378053, 1.383935, 4.033251], [1.378053, 1.383935, 12.097885], [1.378053, 1.383935, 20.162519], [4.140053, 1.378065, 4.031383], [4.140053, 1.378065, 12.096017], [4.140053, 1.378065, 20.160651], [1.383947, 4.145935, 4.033251], [1.383947, 4.145935, 12.097885], [1.383947, 4.145935, 20.162519], [4.145947, 4.140065, 4.031383], [4.145947, 4.140065, 12.096017], [4.145947, 4.140065, 20.160651], [5.522906, -0.00026, 6.048476], [5.522906, -0.00026, 14.11311], [2.763094, 2.76174, 6.048476], [2.763094, 2.76174, 14.11311], [2.763094, 2.76174, 22.177744], [0.0, 0.0, -0.0], [0.0, 0.0, 8.064634], [0.0, 0.0, 16.129268], [2.762, 2.762, 8.064634], [2.762, 2.762, 16.129268], [0.0, 0.0, 4.032317], [0.0, 0.0, 12.096951], [0.0, 0.0, 20.161585], [2.762, 2.762, 4.032317], [2.762, 2.762, 12.096951], [2.762, 2.762, 20.161585], [2.762119, 2.6e-05, 2.016159], [2.762119, 2.6e-05, 10.080793], [2.762119, 2.6e-05, 18.145427], [5.523881, 2.762026, 2.016159], [5.523881, 2.762026, 10.080793], [5.523881, 2.762026, 18.145427], [2.761881, -2.6e-05, 6.048476], [2.761881, -2.6e-05, 14.11311], [0.000119, 2.761974, 6.048476], [0.000119, 2.761974, 14.11311], [0.000119, 2.761974, 22.177744], [1.275947, 1.485885, 24.15708], [1.275947, 1.485213, 32.084864], [1.275947, 1.484541, 40.012648], [4.037947, 1.275778, 24.162299], [4.037947, 1.275106, 32.090082], [4.037947, 1.274434, 40.017866], [4.037947, 1.275946, 0.002609], [1.486053, 4.247885, 24.15708], [1.486053, 4.247213, 32.084864], [1.486053, 4.246541, 40.012648], [4.248053, 4.037778, 24.162299], [4.248053, 4.037106, 32.090082], [4.248053, 4.036434, 40.017866], [4.248053, 4.037946, 0.002609], [0.004009, -0.000336, 26.141636], [0.004009, -0.001008, 34.069419], [0.004009, -0.00168, 41.997204], [2.757991, 2.761664, 26.141636], [2.757991, 2.760992, 34.069419], [2.757991, 2.76032, 41.997204], [1.486053, 1.275442, 28.12619], [1.486053, 1.27477, 36.053974], [1.486053, 1.274098, 43.981758], [4.248053, 1.485549, 28.120972], [4.248053, 1.484877, 36.048756], [4.248053, 1.484205, 43.97654], [1.275947, 4.037442, 28.12619], [1.275947, 4.03677, 36.053974], [1.275947, 4.036098, 43.981758], [4.037947, 4.247549, 28.120972], [4.037947, 4.246877, 36.048756], [4.037947, 4.246205, 43.97654], [5.519991, 0.0, 22.177744], [5.519991, -0.000672, 30.105527], [5.519991, -0.001344, 38.033312], [5.519991, -0.002016, 45.961096], [2.766009, 2.761328, 30.105527], [2.766009, 2.760656, 38.033312], [2.766009, 2.759984, 45.961096], [0.0, -0.000168, 24.15969], [0.0, -0.00084, 32.087474], [0.0, -0.001512, 40.015258], [2.762, 2.761832, 24.15969], [2.762, 2.76116, 32.087474], [2.762, 2.760488, 40.015258], [2.762, 2.762, 0.0], [0.0, -0.000504, 28.123582], [0.0, -0.001176, 36.051365], [0.0, -0.001848, 43.97915], [2.762, 2.761496, 28.123582], [2.762, 2.760824, 36.051365], [2.762, 2.760152, 43.97915], [2.761705, -0.000336, 26.141636], [2.761705, -0.001008, 34.069419], [2.761705, -0.00168, 41.997204], [0.000295, 2.761664, 26.141636], [0.000295, 2.760992, 34.069419], [0.000295, 2.76032, 41.997204], [2.762295, 0.0, 22.177744], [2.762295, -0.000672, 30.105527], [2.762295, -0.001344, 38.033312], [2.762295, -0.002016, 45.961096], [5.523705, 2.761328, 30.105527], [5.523705, 2.760656, 38.033312], [5.523705, 2.759984, 45.961096]]}, "structure_after_relaxing_A": {"symbols": ["O", "O", "O", "O", "O", "O", "O", "O", "O", "O", "O", "O", "O", "O", "O", "O", "O", "O", "O", "O", "O", "O", "O", "O", "O", "O", "O", "O", "O", "O", "O", "O", "O", "Nb", "Nb", "Nb", "Nb", "Nb", "Nb", "Nb", "Nb", "Nb", "Nb", "Nb", "K", "K", "K", "K", "K", "K", "K", "K", "K", "K", "K", "O", "O", "O", "O", "O", "O", "O", "O", "O", "O", "O", "O", "O", "O", "O", "O", "O", "O", "O", "O", "O", "O", "O", "O", "O", "O", "O", "O", "O", "O", "O", "O", "O", "O", "O", "O", "O", "O", "O", "Ti", "Ti", "Ti", "Ti", "Ti", "Ti", "Ti", "Ti", "Ti", "Ti", "Ti", "Ti", "Ti", "Pb", "Pb", "Pb", "Pb", "Pb", "Pb", "Pb", "Pb", "Pb", "Pb", "Pb", "Pb", "Pb"], "cell": [[5.524, 0.0, 0.0], [0.0, 5.524, 0.0], [0.0, -0.002184, 47.943042]], "positions": [[1.40955, 1.336308, 47.925151], [1.378053, 1.383935, 8.0637], [1.384815, 1.35554, 16.126019], [4.140053, 1.378065, 8.065568], [4.120056, 1.34605, 16.125246], [1.372836, 4.075643, 47.92128], [1.383947, 4.145935, 8.0637], [1.359429, 4.113067, 16.12315], [4.145947, 4.140065, 8.065568], [4.152227, 4.115535, 16.126513], [0.004071, 5.512771, 2.022694], [0.001094, 0.00026, 10.080793], [5.516703, 5.518802, 18.141738], [2.765705, 2.762819, 2.032523], [2.760906, 2.76226, 10.080793], [2.752409, 2.759933, 18.134495], [1.410559, 1.359298, 4.035102], [1.378053, 1.383935, 12.097885], [1.367634, 1.37442, 20.157708], [4.17519, 1.390259, 4.034396], [4.140053, 1.378065, 12.096017], [4.129364, 1.39053, 20.141839], [1.40595, 4.157312, 4.039101], [1.383947, 4.145935, 12.097885], [1.312615, 4.096275, 20.14991], [4.177628, 4.128727, 4.039758], [4.145947, 4.140065, 12.096017], [4.060816, 4.205108, 20.15113], [0.003199, 0.000435, 6.050083], [5.522906, -0.00026, 14.11311], [2.766298, 2.760423, 6.056233], [2.763094, 2.76174, 14.11311], [2.761799, 2.773677, 22.147223], [5.523207, 0.072881, 0.087044], [0.0, 0.0, 8.064634], [0.009839, 0.042783, 16.120027], [2.762, 2.762, 8.064634], [2.771973, 2.805608, 16.135962], [5.476679, 0.009304, 4.082106], [0.0, 0.0, 12.096951], [0.067874, 5.516257, 20.145363], [2.713292, 2.772235, 4.002407], [2.762, 2.762, 12.096951], [2.818992, 2.757398, 20.169282], [2.755516, 0.01558, 2.01115], [2.762119, 2.6e-05, 10.080793], [2.773808, 0.007933, 18.132397], [5.514261, 2.778672, 2.010246], [5.523881, 2.762026, 10.080793], [0.008228, 2.765802, 18.13414], [2.753116, 0.001889, 6.055097], [2.761881, -2.6e-05, 14.11311], [5.516807, 2.764111, 6.05508], [0.000119, 2.761974, 14.11311], [0.036726, 2.753782, 22.221297], [1.334669, 1.387387, 24.177137], [1.275947, 1.485213, 32.084864], [1.329286, 1.383259, 40.008964], [4.062755, 1.354678, 24.156056], [4.037947, 1.275106, 32.090082], [4.060117, 1.248045, 40.003341], [4.114915, 1.336645, 47.924582], [1.337379, 4.147927, 24.166786], [1.486053, 4.247213, 32.084864], [1.43059, 4.14703, 40.010199], [4.055395, 4.181496, 24.159868], [4.248053, 4.037106, 32.090082], [4.228749, 4.011735, 40.005228], [4.151179, 4.076278, 47.918993], [5.433587, 0.00606, 26.139463], [0.004009, -0.001008, 34.069419], [5.514553, 5.435159, 41.993369], [2.681237, 2.775839, 26.140073], [2.757991, 2.760992, 34.069419], [2.773155, 2.667232, 41.98944], [1.319576, 1.397013, 28.120384], [1.486053, 1.27477, 36.053974], [1.407535, 1.297081, 43.972367], [4.090309, 1.38025, 28.131738], [4.248053, 1.484877, 36.048756], [4.120212, 1.300073, 43.976125], [1.298605, 4.111891, 28.12858], [1.275947, 4.03677, 36.053974], [1.351291, 4.061552, 43.97209], [4.058501, 4.182606, 28.130222], [4.037947, 4.246877, 36.048756], [4.168948, 4.063701, 43.975583], [5.4305, 5.520692, 22.150367], [5.464255, 0.010444, 30.107495], [5.519991, -0.001344, 38.033312], [0.002347, 5.432266, 45.951945], [2.701097, 2.760433, 30.107464], [2.766009, 2.760656, 38.033312], [2.760902, 2.66927, 45.950598], [0.122197, 5.513493, 24.161583], [0.0, -0.00084, 32.087474], [5.521477, 0.079685, 40.002454], [2.849309, 2.745058, 24.167604], [2.762, 2.76116, 32.087474], [2.764123, 2.843658, 40.021037], [2.760242, 2.854186, 0.074463], [0.102954, 5.511699, 28.126091], [0.0, -0.001176, 36.051365], [0.000597, 0.099596, 43.958174], [2.866365, 2.752326, 28.131054], [2.762, 2.760824, 36.051365], [2.760293, 2.866536, 44.00554], [2.969487, 5.488597, 26.148758], [2.761705, -0.001008, 34.069419], [2.765872, 0.204029, 41.98969], [0.209778, 2.729511, 26.134175], [0.000295, 2.760992, 34.069419], [5.518069, 2.957872, 41.98974], [2.929724, 5.496804, 22.352018], [2.89964, 5.512727, 30.113064], [2.762295, -0.001344, 38.033312], [2.761978, 0.207424, 45.932397], [0.137723, 2.741509, 30.106214], [5.523705, 2.760656, 38.033312], [-0.002083, 2.952038, 45.93593]]}}, "run_times": ["r²SCAN relaxation of a strained layer in the DFT code, 4 runs (20 atoms): 18 to 89 s each on 16 vCPUs (AMD EPYC).", "r²SCAN bands and permittivity of a strained layer in the DFT code, 2 runs (20 atoms): 104 to 157 s each on 16 vCPUs (Intel Xeon).", "r²SCAN, HSE06, dielectric-dependent hybrid and spin–orbit levels of a strained layer in the DFT code, 2 runs (20 atoms): 104 to 142 s each on 16 vCPUs (AMD EPYC).", "r²SCAN relaxation of the superlattice (120 atoms): 417 s on 16 vCPUs (AMD EPYC).", "r²SCAN relaxation of the superlattice (120 atoms): 339 s on 16 vCPUs (Intel Xeon)."]}